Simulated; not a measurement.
{"material": "amorphous SiO₂/largely crystalline HfO₂ with an oxide layer of 50% Ge and 50% Lu, at 10.9×10¹⁴ cations/cm²", "family": "thinner and thicker dipole layers between amorphous silica and largely crystalline hafnia", "design": {"dopant": "Ge", "codopant": "Lu", "share": 50, "cations": 12}, "added_cations_1e14_per_cm2": {"Ge": 5.44, "Lu": 5.44}, "method": "Learned potentials made this structure. NEP89 quenched the two films, and PET-MAD relaxed them, and then, with every mass set to 25 u, melted the middle of the stack at 5000 K, held it at 3200 K for 4.5 ps, cooled it to 1400 K in 9 ps and then to 100 K, and relaxed it. r²SCAN at 500 eV (PAW, Γ point, dipole correction) then relaxed it for up to 12 steps, towards 0.12 eV/Å. Atoms tagged 0 stayed where the potentials put them, and those tagged 2 moved as one body. The undoped stacks' and crystalline oxides' values were calculated beforehand in the DFT code, with the same PAW files. A threshold shift is the vacuum step of a blank, which is the same stack with a layer of HfO₂, less this stack's. The blank's layer has as many cations as this one. What HSE06 adds to the blank is taken from a blank with eight. No cell was tested for whether bonds still join the silica to the hafnia.", "check_against_measurements": "At this dose the method failed its check. With La, Al and Y, mean shifts from the blank were 0.37 V off, where predicting no shift gives 0.29, though the three came out in the measured order. From the stack with no layer, which wasn't the check's zero, they were 0.20 V off. The measured values were interpolated or scaled from other doses, and the other elements and quantities are unchecked at this one. No measured shift was compared for Ge. No measured shift was compared for Lu.", "limits": "There is no silicon channel, gate metal or fixed charge, and the layer was put at the interface by hand. The potentials have no explicit long-range electrostatics. PET-MAD's energies favour large dipoles more than r²SCAN's do, so it probably exaggerates differences between layers. The slab's free faces can set its gap. The melt's height is fixed by an assumed volume for each oxide, which the added thickness mostly repeats.", "note": "This is one small glass. Its step scatters from glass to glass by 0.6 to 1.2 V, depending on the layer, so only the mean of many is a prediction. A state's shares are as the DFT code divides it among the atoms, and another division would give other shares.", "zero_of_the_shifts": "The blank only adds HfO₂ to HfO₂, which should shift nothing, yet its vacuum step lies 0.41 ± 0.05 V from that of the stack with no layer, for an unknown cause. So the zero of these shifts is unsure by about that much, and those from the blank were mostly more negative than the measured ones. This layer's mean shift is negative from the blank and positive from the stack with no layer, so the calculation doesn't show which way it moves a threshold.", "threshold_shift_of_all_cells_V": {"mean": -0.181, "standard_error": 0.082, "cells": 127, "mean_from_the_stack_with_no_layer": 0.219}, "r2SCAN": {"vacuum_step_hafnia_less_silica_eV": -1.808, "slab_gap_eV": 4.253, "highest_filled_state_shares": {"Si": 0.03, "O": 0.92, "Hf": 0.0, "Lu": 0.05, "Ge": 0.0}, "lowest_empty_state_shares": {"Si": 0.01, "O": 0.53, "Hf": 0.27, "Lu": 0.04, "Ge": 0.15}, "threshold_shift_V": -0.268, "largest_force_left_eV_per_angstrom": 0.1, "dopants": {"Ge": {"effective_coordination_number": 4.12, "oxygen_bond_angstrom": 1.773, "share_of_its_oxygens_on_Si": 0.21, "share_of_its_oxygens_on_Hf": 0.62}, "Lu": {"effective_coordination_number": 4.95, "oxygen_bond_angstrom": 2.195, "share_of_its_oxygens_on_Si": 0.52, "share_of_its_oxygens_on_Hf": 0.52}}, "Si_O_Si_bridges": 39, "oxygens_on_one_Si": 18, "O_O_bonds": 0}, "structure_from_the_learned_potentials": {"cell_angstrom": [10.5, 10.5, 30.0], "elements": "Si Si Si O O Si O Si O O O O O Si O Si O Si O O O Si O O Si O O O O O Si Si Si O Si Si O Si O O O O Si O Si O O O O O Si Si O O O Si Si O O O Si O O Si O O O O O O O O Hf O O O Hf O O O O O O O O O O O Hf Hf O O O O Hf O Hf Hf Hf Hf Hf O O O O Hf O Hf O Hf Hf O O O O Hf O O Hf O Hf Hf Hf O O Hf Hf O Hf Hf O O O O Hf O O O O O O O O O O O O O Lu O O Lu O Lu O O Ge Ge Lu O Ge O O O Lu O O O Ge Lu O O O O Ge Ge O", "tags": "100000100111101010100010000011111100110000011010001111111110111101101000122212212212222111111221112121211212122211211122211221112212212111221221111111111111111111111111111111111", "positions_angstrom": [[4.389, 6.31, 13.934], [4.351, 6.326, 8.641], [2.448, 8.462, 7.792], [2.838, 4.144, 5.952], [7.627, 9.33, 5.094], [5.653, 1.527, 7.542], [5.012, 0.844, 8.85], [7.677, 0.293, 5.789], [6.146, 0.677, 6.222], [2.772, 2.085, 8.506], [3.198, 1.832, 17.46], [4.539, 7.338, 12.721], [7.342, 4.286, 15.938], [7.079, 5.138, 5.895], [1.611, 10.294, 15.478], [1.261, 4.443, 6.202], [10.453, 6.177, 15.124], [0.442, 7.311, 6.143], [2.953, 0.394, 10.537], [1.574, 8.473, 6.409], [0.241, 3.421, 5.401], [9.214, 2.897, 5.717], [10.279, 1.12, 14.141], [8.537, 1.519, 5.058], [8.112, 7.9, 5.725], [5.745, 7.101, 8.483], [7.882, 7.853, 7.345], [10.353, 6.924, 7.594], [1.38, 3.566, 10.177], [0.55, 1.413, 8.809], [0.032, 7.846, 8.994], [10.206, 0.304, 9.681], [8.989, 6.157, 10.899], [10.276, 7.083, 10.406], [7.291, 6.694, 8.335], [4.309, 4.074, 6.631], [5.91, 10.076, 13.099], [7.046, 0.598, 16.884], [3.362, 9.729, 8.14], [4.557, 2.524, 6.943], [8.149, 4.062, 5.333], [8.451, 0.153, 7.207], [8.473, 1.536, 8.075], [9.908, 9.349, 8.984], [3.423, 0.647, 9.007], [7.405, 5.312, 7.486], [1.601, 8.212, 9.157], [3.285, 7.091, 7.707], [7.002, 2.208, 8.145], [9.685, 7.836, 5.29], [1.354, 1.048, 14.504], [0.277, 4.003, 11.266], [7.894, 6.604, 9.799], [3.765, 6.274, 10.131], [10.356, 2.608, 11.986], [1.943, 10.363, 11.696], [9.48, 2.265, 13.31], [8.787, 1.09, 9.621], [5.688, 5.353, 14.291], [4.376, 4.826, 8.065], [5.751, 4.37, 15.624], [8.541, 6.321, 12.409], [4.913, 3.024, 15.342], [1.363, 2.889, 8.725], [0.984, 4.418, 7.822], [0.431, 10.483, 11.103], [8.079, 1.532, 12.93], [9.368, 2.627, 7.315], [2.15, 3.537, 19.143], [7.318, 6.586, 5.16], [1.026, 5.926, 5.564], [5.529, 4.662, 5.705], [1.515, 9.894, 20.768], [3.815, 6.476, 23.119], [6.302, 1.229, 24.878], [3.815, 9.975, 23.121], [6.599, 3.294, 20.629], [6.344, 6.476, 22.922], [1.097, 6.472, 22.943], [8.248, 9.738, 19.694], [6.301, 4.727, 24.876], [3.503, 1.222, 24.939], [5.224, 1.194, 21.197], [8.742, 8.224, 24.942], [1.057, 4.722, 24.899], [6.302, 8.232, 24.872], [9.071, 2.969, 23.127], [4.011, 7.319, 15.182], [6.574, 10.137, 20.872], [3.416, 6.479, 16.981], [5.24, 8.489, 21.381], [7.114, 4.298, 18.852], [5.095, 4.718, 21.261], [6.344, 9.983, 22.918], [2.354, 6.473, 24.522], [7.672, 1.548, 20.404], [1.408, 6.322, 20.815], [1.402, 3.081, 17.351], [10.189, 1.22, 23.422], [9.455, 0.936, 19.363], [7.595, 9.974, 24.506], [0.164, 9.638, 19.233], [1.098, 9.974, 22.941], [0.018, 4.778, 21.329], [8.798, 7.134, 18.597], [2.353, 2.971, 24.522], [9.998, 8.703, 16.711], [10.186, 4.72, 23.424], [0.517, 1.185, 17.686], [7.595, 6.473, 24.509], [2.354, 9.973, 24.523], [9.071, 9.972, 23.125], [2.49, 4.593, 21.281], [2.482, 1.195, 20.633], [6.346, 2.972, 22.919], [0.945, 3.087, 20.79], [7.88, 7.882, 21.229], [4.737, 3.075, 19.462], [7.594, 2.97, 24.508], [3.502, 8.223, 24.938], [4.933, 4.725, 23.403], [10.493, 6.585, 17.196], [4.316, 8.082, 19.66], [1.099, 2.967, 22.94], [3.817, 2.974, 23.123], [1.253, 9.767, 17.354], [4.043, 1.086, 19.362], [9.986, 2.903, 19.312], [4.932, 8.227, 23.4], [4.934, 1.225, 23.402], [10.475, 8.1, 21.187], [1.058, 8.224, 24.899], [8.741, 4.72, 24.94], [0.684, 6.292, 19.036], [10.187, 8.223, 23.424], [8.257, 1.33, 17.672], [10.483, 1.094, 21.182], [3.409, 6.036, 19.249], [1.058, 1.225, 24.899], [8.744, 1.22, 24.941], [0.971, 5.092, 12.237], [9.072, 6.472, 23.13], [3.501, 4.724, 24.937], [6.008, 6.733, 19.801], [1.788, 7.701, 17.107], [9.446, 4.624, 10.579], [7.075, 1.106, 15.354], [8.371, 9.372, 14.32], [4.103, 9.285, 13.744], [4.212, 0.21, 15.271], [1.683, 2.509, 15.202], [1.244, 4.632, 14.422], [5.656, 1.219, 17.484], [8.526, 5.599, 14.355], [2.556, 8.118, 20.826], [3.07, 5.455, 13.568], [6.968, 6.365, 21.22], [8.426, 8.692, 15.923], [6.701, 6.356, 17.852], [10.29, 4.418, 17.089], [9.141, 8.211, 19.963], [5.282, 9.931, 19.349], [2.172, 0.756, 13.079], [2.271, 4.854, 16.48], [2.585, 6.711, 11.682], [2.409, 8.888, 12.195], [5.095, 5.197, 16.849], [7.964, 6.998, 16.015], [7.301, 0.228, 13.822], [8.508, 3.461, 17.618], [2.764, 9.829, 18.853], [7.22, 9.492, 16.942], [9.498, 3.678, 14.12], [4.877, 7.655, 17.762], [3.739, 4.442, 20.035], [4.415, 1.59, 16.209], [7.727, 4.825, 21.331]]}, "structure_after_r2SCAN": {"cell_angstrom": [10.5, 10.5, 30.0], "elements": "Si Si Si O O Si O Si O O O O O Si O Si O Si O O O Si O O Si O O O O O Si Si Si O Si Si O Si O O O O Si O Si O O O O O Si Si O O O Si Si O O O Si O O Si O O O O O O O O Hf O O O Hf O O O O O O O O O O O Hf Hf O O O O Hf O Hf Hf Hf Hf Hf O O O O Hf O Hf O Hf Hf O O O O Hf O O Hf O Hf Hf Hf O O Hf Hf O Hf Hf O O O O Hf O O O O O O O O O O O O O Lu O O Lu O Lu O O Ge Ge Lu O Ge O O O Lu O O O Ge Lu O O O O Ge Ge O", "tags": "100000100111101010100010000011111100110000011010001111111110111101101000122212212212222111111221112121211212122211211122211221112212212111221221111111111111111111111111111111111", "positions_angstrom": [[4.408, 6.455, 13.828], [4.351, 6.326, 8.641], [2.448, 8.462, 7.792], [2.838, 4.144, 5.952], [7.627, 9.33, 5.094], [5.653, 1.527, 7.542], [5.008, 0.849, 8.85], [7.677, 0.293, 5.789], [6.146, 0.677, 6.222], [2.759, 2.084, 8.46], [3.25, 2.012, 17.364], [4.526, 7.485, 12.618], [7.36, 4.42, 15.831], [7.079, 5.138, 5.895], [1.683, 10.431, 15.414], [1.261, 4.443, 6.202], [10.512, 6.322, 15.036], [0.442, 7.311, 6.143], [2.932, 0.432, 10.51], [1.574, 8.473, 6.409], [0.241, 3.421, 5.401], [9.214, 2.897, 5.717], [10.275, 1.214, 14.152], [8.537, 1.519, 5.058], [8.112, 7.9, 5.725], [5.745, 7.101, 8.483], [7.882, 7.853, 7.345], [10.353, 6.924, 7.594], [1.405, 3.56, 10.154], [0.545, 1.414, 8.787], [0.036, 7.854, 8.984], [10.198, 0.315, 9.666], [9.013, 6.164, 10.87], [10.302, 7.088, 10.396], [7.291, 6.694, 8.335], [4.309, 4.074, 6.631], [5.914, 10.2, 13.001], [7.092, 0.749, 16.781], [3.362, 9.729, 8.14], [4.557, 2.524, 6.943], [8.149, 4.062, 5.333], [8.451, 0.153, 7.207], [8.473, 1.536, 8.075], [9.915, 9.355, 8.98], [3.415, 0.66, 8.981], [7.405, 5.312, 7.486], [1.608, 8.213, 9.162], [3.285, 7.091, 7.707], [7.002, 2.208, 8.145], [9.685, 7.836, 5.29], [1.366, 1.175, 14.448], [0.314, 4.029, 11.234], [7.913, 6.612, 9.784], [3.766, 6.283, 10.127], [10.418, 2.651, 11.984], [1.91, 10.442, 11.672], [9.498, 2.352, 13.283], [8.784, 1.098, 9.619], [5.706, 5.504, 14.191], [4.376, 4.826, 8.065], [5.771, 4.519, 15.518], [8.554, 6.365, 12.367], [4.935, 3.175, 15.232], [1.361, 2.89, 8.702], [0.984, 4.418, 7.822], [0.396, 10.53, 11.102], [8.108, 1.636, 12.844], [9.368, 2.627, 7.315], [2.221, 3.703, 19.058], [7.318, 6.586, 5.16], [1.026, 5.926, 5.564], [5.529, 4.662, 5.705], [1.571, 10.074, 20.668], [3.878, 6.675, 23.014], [6.366, 1.428, 24.773], [3.878, 10.174, 23.015], [6.649, 3.492, 20.517], [6.408, 6.675, 22.816], [1.161, 6.671, 22.837], [8.306, 9.943, 19.617], [6.365, 4.926, 24.77], [3.566, 1.421, 24.834], [5.292, 1.401, 21.096], [8.805, 8.422, 24.836], [1.12, 4.921, 24.793], [6.366, 8.431, 24.766], [9.135, 3.168, 23.021], [4.045, 7.455, 15.091], [6.622, 10.345, 20.768], [3.455, 6.625, 16.884], [5.295, 8.69, 21.273], [7.175, 4.482, 18.74], [5.142, 4.907, 21.162], [6.407, 10.182, 22.812], [2.417, 6.672, 24.416], [7.73, 1.755, 20.278], [1.461, 6.506, 20.708], [1.434, 3.244, 17.291], [10.253, 1.42, 23.316], [9.521, 1.116, 19.253], [7.658, 10.173, 24.401], [0.202, 9.791, 19.14], [1.162, 10.173, 22.835], [0.068, 4.963, 21.223], [8.85, 7.331, 18.498], [2.417, 3.17, 24.416], [10.051, 8.872, 16.597], [10.25, 4.919, 23.319], [0.578, 1.324, 17.619], [7.658, 6.672, 24.403], [2.417, 10.172, 24.417], [9.135, 10.17, 23.019], [2.541, 4.778, 21.189], [2.546, 1.371, 20.542], [6.41, 3.171, 22.813], [0.995, 3.277, 20.686], [7.953, 8.066, 21.127], [4.792, 3.265, 19.36], [7.658, 3.169, 24.402], [3.565, 8.422, 24.832], [4.996, 4.924, 23.297], [10.536, 6.749, 17.101], [4.361, 8.288, 19.557], [1.162, 3.166, 22.834], [3.881, 3.173, 23.017], [1.303, 9.905, 17.272], [4.09, 1.274, 19.254], [10.07, 3.088, 19.175], [4.996, 8.426, 23.295], [4.998, 1.424, 23.296], [10.532, 8.291, 21.09], [1.121, 8.423, 24.793], [8.804, 4.919, 24.834], [0.73, 6.444, 18.938], [10.251, 8.422, 23.318], [8.319, 1.478, 17.548], [10.54, 1.282, 21.073], [3.451, 6.216, 19.152], [1.122, 1.424, 24.793], [8.808, 1.418, 24.835], [0.994, 5.142, 12.184], [9.135, 6.672, 23.024], [3.564, 4.924, 24.831], [6.053, 6.923, 19.709], [1.832, 7.851, 17.04], [9.468, 4.631, 10.559], [7.105, 1.23, 15.246], [8.369, 9.471, 14.219], [4.1, 9.43, 13.66], [4.287, 0.332, 15.216], [1.708, 2.634, 15.131], [1.281, 4.745, 14.364], [5.716, 1.395, 17.385], [8.576, 5.704, 14.314], [2.608, 8.298, 20.731], [3.089, 5.589, 13.504], [7.03, 6.565, 21.115], [8.468, 8.844, 15.835], [6.739, 6.523, 17.76], [10.325, 4.58, 16.972], [9.201, 8.412, 19.856], [5.341, 10.13, 19.243], [2.165, 0.874, 13.021], [2.317, 4.995, 16.405], [2.542, 6.814, 11.619], [2.362, 8.979, 12.192], [5.137, 5.35, 16.754], [8.025, 7.143, 15.958], [7.31, 0.337, 13.72], [8.549, 3.61, 17.499], [2.818, 10.002, 18.776], [7.273, 9.642, 16.867], [9.526, 3.773, 14.075], [4.908, 7.818, 17.663], [3.788, 4.626, 19.937], [4.462, 1.74, 16.112], [7.767, 5.014, 21.233]]}, "run_times": ["melt and quench of 2 cells with the learned potential PET-MAD, 64 runs (177 atoms): 4,263 to 6,006 s each on 4 vCPUs (AMD EPYC).", "r²SCAN relaxation, 127 runs (177 atoms): 154 to 1,325 s each on 16 vCPUs (AMD EPYC, Intel Xeon).", "HSE06 single point, 4 runs (177 atoms): 616 to 988 s each on 16 vCPUs (AMD EPYC, Intel Xeon).", "r²SCAN relaxation (177 atoms): 655 s on 16 vCPUs (Intel Xeon)."]}